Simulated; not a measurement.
{"subject": "Diffusion of one Al adatom on Rh(111) under 1.5% of biaxial compression", "series": ["Adatoms on Rh(111) under 1.5% of biaxial compression, in which the adatom changes", "Al adatoms on Rh(111), under strain, in which the biaxial strain changes"], "substrate": "The cell has Rh₆₄ and one adatom, in 10.53 × 10.53 Å at 60°, and is 22.1 Å high. It was cut from the fcc crystal (a = 3.780 Å in PBEsol), with close-packed rows along x, and its lowest 32 atoms are held. The clean slab was relaxed in each semilocal method, also from one random shake, which found nothing lower by over 0.02 eV. No other reconstruction was tried, whatever the real face does.", "method": {"PBEsol": "Plane-wave PAW in the DFT code, with a cutoff of 420 eV (the middle of a smooth one), 3 × 3 k-points centred on Γ, Gaussian smearing of 0.15 eV extrapolated to zero, and a dipole correction. Sites and saddles were run without spin, unless a test of each found a lower magnetic state. Each site and saddle is converged to 0.03 eV/Å on DFT's own forces, and each saddle's DFT curvature along its path is negative or nearly zero, unless a doubt says otherwise. Forces had an SCF tolerance of 1e-6 eV an atom, which is looser than the default. Each energy had the default, and the program's search for lower electronic states. In a magnetic slab that search keeps the order of the slab's moments.", "r²SCAN+rVV10": "Converged in the same way at its own lattice constant (+0.2%), with a cutoff of 450 eV. Its points began at PBEsol's, and it had no search of its own for other sites or paths.", "RPBE": "Converged in the same way at its own lattice constant (+1.9%), with a cutoff of 420 eV. Its points began at PBEsol's, and it had no search of its own for other sites or paths.", "search": "The learned potential PET-MAD-S v1.6.0, corrected to this case's 10 PBEsol points, proposed the structures. From 6 unlike places it found 2 sites and traced 2 paths between sites, and 4 exchanges with one surface atom, of which DFT followed the lowest if it came within about 0.6 eV of the hops. Every energy here is DFT's, but which sites a saddle joins, and the stability of each point in other directions, rest on that corrected potential. An exchange that DFT didn't follow can still end far below the adatom's lowest site.", "left_out": "The energies have no zero-point or thermal part, and no spin–orbit coupling. The cell is neutral, and the surface has no defects but those named."}, "known_errors": ["No measurement on a strained, capped, alloyed or partly covered metal was compared. Against 87 measured barriers on flat faces, mostly of metals, r²SCAN+rVV10's median error is 26% (0.08 eV), more often too high than too low, which misses our mark of 20%. Between cases that share an adatom or a substrate and differ by over 0.1 eV, it has the right order in 169 of 186 pairs, with a mean error of 47% of the mean difference. The measurements have errors too, and those of different laboratories sometimes differ severalfold. On the 67 that all three have, the median errors are 25% in r²SCAN+rVV10, 26% in PBEsol and 19% in RPBE.", "Against 26 measured adsorption energies of metal atoms, nearly all on metals, r²SCAN+rVV10's median error is 26% (0.53 eV; always guessing the measured median gives 15%), and it binds too strongly in 21. That misses our mark of 10%.", "A harder search from other starts, begun on another potential, was made for 24 random cases of this sort. It changed none of 31 barriers by over 0.03 eV, and 2 more had a value in only one of the searches. Rearranged structures are only met by chance, and it met one over 0.1 eV below the usual search's lowest in 1 of those cases. In one its lowest site was 1.6 eV (20%) higher.", "In 15 random cases on flat metals, two more layers with a finer k-mesh and more vacuum changed barriers by a mean of 0.01 eV (2% of their mean size) and at most 0.03 eV, and adsorption energies by a mean of 0.04 eV (1% or less of their mean size) and at most 0.14 eV. In 1 case the larger cell gave no barrier. In one more the two cells' lowest sites were unlike structures, 2.8 eV apart.", "In 11 random cases on flat metals, a wider cell changed barriers by a mean of 0.01 eV (3% of their mean size) and at most 0.07 eV, and adsorption energies by a mean of 0.04 eV (1% of their mean size) and at most 0.11 eV. In one more the two cells' lowest sites were unlike structures, 1.1 eV apart."], "meanings": "An adsorption energy is from the clean slab and the free atom, and is negative where the atom binds. A barrier for hopping is the highest saddle on the lowest route that was found from the adatom's lowest site to a copy of it, less that site's energy. A structure counts as rearranged, and not as a site, if an atom of the slab has left its place, or if the adatom lies over 2 Å below where it would touch the slab from above (by covalent radii).", "doubts": ["Some of these results are doubtful; see the notes after them."], "energies_eV": {"barrier for hopping, in the easiest direction": {"PBEsol": 0.181, "r²SCAN+rVV10": 0.193, "RPBE": 0.168}, "adsorption energy": {"PBEsol": -4.647, "r²SCAN+rVV10": -4.653, "RPBE": -3.88}}, "agreement_between_methods": ["The barrier for hopping spans 0.025 eV among these 3 methods, or 14% of their mean size.", "The adsorption energy spans 0.773 eV among these 3 methods, or 18% of their mean size.", "They agree on the sign of each energy that more than one of them gives."], "rates_per_second": {"about": "At 25, 100, 250 and 400 °C, for crossing one copy of that saddle from the site that its barrier counts from, by transition-state theory with no tunnelling or recrossing. Every method takes PBEsol's prefactors, which treat the adatom alone, on a held slab, as a quantum harmonic oscillator. The prefactors haven't been checked against measurements, and an error of 0.1 eV in a barrier changes a rate 49-fold at 25 °C and 5.6-fold at 400 °C.", "hopping, in the easiest direction": {"prefactor": "3.9e12, 3.9e12, 3.9e12, 3.9e12 (from vibrations of 5.0, 5.0 and 9.4 THz at the site, and 6.4 and 9.3 THz across the saddle)", "note": "The barrier is under 3 kT from 400 °C in RPBE. The motion is then no longer by separate hops, and the rate is only a scale.", "PBEsol": "3.4e9, 1.4e10, 7.0e10, 1.7e11", "r²SCAN+rVV10": "2.1e9, 9.6e9, 5.4e10, 1.4e11", "RPBE": "5.7e9, 2.1e10, 9.4e10, 2.1e11", "fastest_over_slowest": "2.6, 2.2, 1.7, 1.5"}}, "routes_in_PBEsol": {"barrier for hopping, in the easiest direction": "Routes of this height span the whole plane. On the corrected potential one of them has 2 moves, of 1.5 and 1.5 Å, and advances by (-1.3, -2.3) Å."}, "sites_and_saddles_in_PBEsol": {"lowest site": {"place": "an hcp hollow (above an atom of the second layer)", "nearest_neighbours_A": "3 Rh at 2.41", "height_over_the_clean_slab's_outermost_atom_A": 1.85, "most_displaced_atom_of_the_slab": "Rh, by 0.08 Å", "adatom's_Bader_charge_e": 1.23, "adatom's_Hirshfeld_moment_muB": 0.0, "change_in_the_work_function_eV": -0.49, "atoms_around_the_adatom_A": "Al 0.00 0.00 0.00; Rh 0.00 -1.58 -1.81; Rh -1.37 0.79 -1.81; Rh 1.37 0.79 -1.81; Rh -2.64 -1.52 -1.84; Rh 2.64 -1.52 -1.84; Rh 0.00 3.05 -1.84; Rh 0.00 0.00 -4.00"}, "saddle of the hop": {"energy_over_the_lowest_site_eV": 0.181, "place": "a bridge", "nearest_neighbours_A": "2 Rh at 2.35", "height_over_the_clean_slab's_outermost_atom_A": 1.9, "most_displaced_atom_of_the_slab": "Rh, by 0.08 Å", "adatom's_Bader_charge_e": 1.14, "adatom's_Hirshfeld_moment_muB": 0.0, "change_in_the_work_function_eV": -0.49, "adatom's_rough_share_of_the_motion_along_the_path": 0.95, "atoms_around_the_adatom_A": "Al 0.00 0.00 0.00; Rh 0.65 1.23 -1.89; Rh -0.74 -1.18 -1.89; Rh 1.91 -1.11 -1.84; Rh -2.03 1.17 -1.85; Rh 3.26 1.18 -1.90; Rh 0.61 -3.41 -1.90; Rh -0.71 3.47 -1.90; Rh -3.36 -1.12 -1.90; Rh -0.71 0.41 -4.06"}, "other site 1": {"energy_over_the_lowest_site_eV": 0.063, "place": "an fcc hollow (above no atom of the second layer)", "nearest_neighbours_A": "1 Rh at 2.41, 2 Rh at 2.42", "height_over_the_clean_slab's_outermost_atom_A": 1.89, "most_displaced_atom_of_the_slab": "Rh, by 0.07 Å", "adatom's_Bader_charge_e": 1.2, "adatom's_Hirshfeld_moment_muB": 0.0, "change_in_the_work_function_eV": -0.49, "atoms_around_the_adatom_A": "Al 0.00 0.00 0.00; Rh -1.35 -0.78 -1.84; Rh 0.00 1.56 -1.84; Rh 1.35 -0.78 -1.84; Rh -2.64 1.53 -1.88; Rh 0.00 -3.05 -1.88; Rh 2.64 1.53 -1.88"}}, "clean_surface": {"work_function_eV": {"PBEsol": 5.33, "r²SCAN+rVV10": 5.27, "RPBE": 4.99}, "top_layer's_d_band_centre_from_the_Fermi_level_eV": {"PBEsol": {"Rh": -1.96}}, "largest_Hirshfeld_moment_of_an_atom_muB": {"PBEsol": 0.0, "r²SCAN+rVV10": 0.38, "RPBE": 0.0}}, "free_atom": {"moment_muB": {"PBEsol": 1.0, "r²SCAN+rVV10": 1.0, "RPBE": 1.0}}, "notes_on_the_results": {"doubts": ["The clean slab is magnetic in r²SCAN+rVV10 (up to 0.38 μB on an atom), but not in PBEsol and RPBE. That magnetism may be an error of the functional, which its values then carry."]}, "run_times": ["r²SCAN+rVV10 relaxation of a bulk metal in the DFT code (1 atoms): 9 s on 8 vCPUs (AMD EPYC).", "r²SCAN+rVV10 relaxation of a clean slab (64 atoms): 1,171 s on 16 vCPUs (AMD EPYC).", "PBEsol relaxation of a bulk metal in the DFT code (1 atoms): 8 s on 8 vCPUs (AMD EPYC).", "PBEsol relaxation of a clean slab, 2 runs (64 atoms): 50 to 258 s each on 16 vCPUs (AMD EPYC).", "search for sites and paths on the learned potential PET-MAD-S v1.6.0 (65 atoms): 149 s on 8 vCPUs (Intel Xeon).", "PBEsol single points that steer the search in the DFT code, 2 runs (65 atoms): 9 to 14 s each on one H100.", "search for sites and paths on the learned potential PET-MAD-S v1.6.0, corrected to the DFT points so far, 2 runs (65 atoms): 195 to 281 s each on 8 vCPUs (AMD EPYC, Intel Xeon).", "PBEsol points that settle a minimum, and its search for lower states, in the DFT code, 2 runs (65 atoms): 33 to 43 s each on one H100.", "PBEsol points that settle a saddle, and its search for lower states, in the DFT code (65 atoms): 33 s on one H100.", "PBEsol single point of a clean slab, with the search for lower states, in the DFT code (64 atoms): 338 s on 16 vCPUs (AMD EPYC).", "PBEsol states of a free atom in the DFT code (1 atoms): 65 s on 8 vCPUs (AMD EPYC).", "PBEsol single points for the adatom's vibrations in the DFT code, 2 runs (65 atoms): 16 to 22 s each on one H100.", "r²SCAN+rVV10 single point of a clean slab, with the search for lower states, in the DFT code (64 atoms): 376 s on 16 vCPUs (AMD EPYC).", "r²SCAN+rVV10 states of a free atom in the DFT code (1 atoms): 222 s on 8 vCPUs (AMD EPYC).", "r²SCAN+rVV10 points that settle a minimum, and its search for lower states, in the DFT code, 2 runs (65 atoms): 44 to 47 s each on one H100.", "r²SCAN+rVV10 points that settle a saddle, and its search for lower states, in the DFT code (65 atoms): 48 s on one H100.", "RPBE relaxation of a bulk metal in the DFT code (1 atoms): 8 s on 8 vCPUs (AMD EPYC).", "RPBE relaxation of a clean slab, 2 runs (64 atoms): 40 to 307 s each on 16 vCPUs (AMD EPYC, Intel Xeon).", "RPBE single point of a clean slab, with the search for lower states, in the DFT code (64 atoms): 496 s on 16 vCPUs (Intel Xeon).", "RPBE states of a free atom in the DFT code (1 atoms): 41 s on 8 vCPUs (AMD EPYC).", "RPBE points that settle a minimum, and its search for lower states, in the DFT code, 2 runs (65 atoms): 31 s each on one H100.", "RPBE points that settle a saddle, and its search for lower states, in the DFT code (65 atoms): 46 s on one H100."]}